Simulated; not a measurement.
{"material": "amorphous Ge₅Te₅₂Se₄₃", "nominal_atomic_percent": {"Ge": 5.0, "Se": 43.0, "Te": 52.0}, "how_its_cells_were_made": "A learned potential (a NEP) cooled 6 melts of about 100 atoms (starting temperature 1200 K) at 0.7 K/ps, under 0.3 GPa, and another, PET-MAD, annealed them. VASP, in r²SCAN+rVV10 without spin, then relaxed each glass's atoms and volume at 0 K. The melts were cooled under a load, which was chosen to bring six trial glasses near their measured densities. So fast a quench leaves more disorder than a real glass has, and the composition may really crystallise or unmix.", "cell": "Number 6 of 6. One cell's values scatter about the glass's.", "atoms_in_the_cell": {"Ge": 5, "Se": 43, "Te": 52}, "structure": {"method": "A learned potential's quench, last relaxed in r²SCAN+rVV10 by our DFT code.", "cubic_cell_side_angstrom": 14.966, "positions_angstrom": {"Ge": [[8.67, 10.07, 13.65], [7.46, 3.38, 8.11], [14.32, 11.38, 3.85], [13.05, 1.7, 3.01], [5.17, 12.77, 1.94]], "Se": [[7.7, 6.73, 13.34], [9.39, 4.06, 7.0], [9.43, 7.1, 7.55], [13.83, 1.56, 5.27], [5.47, 9.9, 9.17], [6.27, 0.89, 13.42], [1.35, 10.4, 13.96], [8.94, 14.48, 11.72], [8.38, 12.45, 8.58], [12.73, 13.03, 12.39], [7.47, 1.08, 8.66], [7.24, 4.7, 10.08], [11.87, 8.89, 14.59], [0.51, 1.92, 9.54], [5.83, 12.27, 14.66], [6.82, 14.14, 3.06], [2.99, 5.35, 11.3], [12.97, 13.25, 3.31], [10.93, 0.73, 2.8], [14.75, 0.76, 1.62], [5.03, 10.83, 3.31], [3.02, 13.66, 1.53], [1.52, 10.01, 9.98], [9.36, 4.3, 1.31], [9.49, 11.54, 0.36], [9.64, 9.36, 7.45], [1.62, 11.56, 4.52], [5.51, 3.57, 6.7], [4.51, 8.74, 12.58], [13.07, 4.08, 2.8], [13.93, 9.94, 1.98], [7.95, 2.89, 3.64], [10.56, 9.03, 12.63], [10.92, 7.13, 0.77], [1.85, 6.46, 6.14], [4.08, 2.01, 3.67], [0.18, 11.25, 8.46], [9.75, 12.34, 4.89], [7.45, 8.47, 14.93], [12.14, 13.53, 10.14], [11.84, 3.14, 8.86], [7.44, 10.89, 11.8], [13.11, 10.69, 5.78]], "Te": [[7.27, 12.7, 5.16], [11.72, 4.85, 14.65], [11.18, 6.65, 4.98], [5.83, 5.1, 14.01], [12.11, 7.46, 10.11], [6.86, 7.17, 9.27], [6.06, 1.59, 5.05], [14.57, 11.75, 0.24], [7.72, 8.97, 4.04], [9.51, 2.0, 0.31], [2.73, 8.0, 3.42], [3.68, 6.97, 14.16], [4.14, 7.03, 6.96], [3.81, 3.99, 9.28], [7.42, 6.36, 4.78], [8.02, 13.55, 14.56], [9.9, 0.69, 9.58], [1.42, 3.79, 7.91], [13.5, 2.97, 10.8], [9.67, 12.11, 10.81], [2.65, 2.04, 12.55], [13.81, 7.31, 4.18], [13.17, 4.62, 7.16], [0.14, 9.24, 11.96], [10.0, 2.27, 4.99], [8.28, 2.68, 12.8], [6.32, 5.78, 2.24], [10.65, 4.58, 12.12], [4.04, 9.38, 1.39], [14.34, 6.26, 9.01], [0.16, 13.79, 8.87], [11.79, 0.12, 13.68], [5.65, 1.55, 0.83], [13.91, 1.72, 14.36], [14.06, 5.92, 13.33], [10.48, 9.26, 4.45], [4.98, 14.25, 10.48], [4.07, 9.86, 7.04], [0.53, 4.18, 1.83], [0.24, 6.69, 0.75], [13.29, 14.05, 5.75], [14.89, 8.8, 6.24], [2.23, 14.87, 7.27], [10.35, 13.64, 7.21], [3.72, 5.42, 2.95], [2.37, 13.95, 3.98], [4.11, 7.56, 10.25], [4.44, 13.4, 7.88], [3.24, 12.82, 11.97], [11.79, 9.9, 8.91], [1.26, 14.66, 12.76], [3.3, 2.93, 0.09]]}}, "density": {"method": "The volume that VASP's r²SCAN+rVV10 gave after the learned potential's quench.", "known_error": "It was about 4% under the measured density in 32 chalcogenide glasses and films.", "g_per_cm3": 5.15}, "thermal_conductivity": {"method": "Calculated by the harmonic theory of Allen and Feldman, in r²SCAN+rVV10 without spin, by our plane-wave PAW DFT code. That relaxed the cell's atoms again at its volume, to 0.003 eV/Å, and found its force constants by perturbation theory, at 300 eV and Γ. They were interpolated to 4×4×4 wavevectors. The long-ranged forces of the Born charges are left out in this cell, where the filled and empty levels at that k-point, which may be a defect's, lie within 0.5 eV, and the levels there are smeared by 0.05 eV. A mode's diffusivity sums its couplings to the others by the heat flux, and we gave that sum's delta function a Gaussian's standard deviation of 0.28 meV, which is four spacings of the lower half of the modes. The modes have Bose–Einstein statistics, and the structure is frozen at every temperature. Anharmonicity, the long free paths of sound waves, any electrons' heat and a film's interfaces are left out.", "known_error": "It usually reads low, and it failed its check on changes. For about 35 chalcogenide glasses and films at room temperature, it gave a median of about 0.75 of the measured value, and 0.6 to 1.15 for eight in ten. Most bulk selenides read about 0.7, as did Ge₂Sb₂Te₅, the best-measured film, while one laboratory's films and two Te-rich glasses mostly read high. It followed the changes among bulk Ge–Ga–Se glasses, but among like tellurides it did worse than assuming none. Other temperatures are unchecked, and many such glasses soften or crystallise below 600 K.", "at_300_k_w_per_m_k": 0.132, "along_x_y_and_z_at_300_k_w_per_m_k": [0.126, 0.131, 0.139], "by_temperature_w_per_m_k": {"100 K": 0.125, "150 K": 0.129, "200 K": 0.131, "250 K": 0.132, "300 K": 0.132, "400 K": 0.132, "500 K": 0.133, "600 K": 0.133}}, "run_times": ["r²SCAN+rVV10 relaxation, perturbation theory and Allen–Feldman sums in our DFT code (100 atoms): 2,965 s on 16 vCPUs (AMD EPYC)."]}